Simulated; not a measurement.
{"molecule": "Cr(C6H6)", "what": "The cross section and rate for the ionisation of (benzene)chromium by electrons, with its polarisability, in the gas", "formula": "C6H6Cr", "ligands": {"C6H6": "benzene"}, "about": "Each species is calculated as one molecule in vacuum, in its lowest form found. Molecules are chosen to fill series, and some have never been made.", "series": ["The ions of M(C6H6), in the gas", "The ions of CrL (L neutral), in the gas", "The ions of Cr(C6H6)(CO)ₙ, in the gas"], "method": {"structure": "The lowest form found of the neutral, a septet, from starts that the learned potential OrbMol-v2 proposed. It was relaxed in ωB97X-D3(BJ), in PySCF.", "cross_section": "The binary-encounter-Bethe (BEB) model of Kim and Rudd (Phys. Rev. A 50, 3954), a formula with no fitted constant, on the binding and kinetic energies of Hartree–Fock orbitals from PySCF 2.15.1. Those are in def2-TZVP. The level with the largest share (98%) of the orbital that ωB97X-D3(BJ)'s ion lacks is moved to ωB97M-V's vertical ionisation energy, as is any that lies above that, and the others keep Hartree–Fock's energies, which are often too deep. The rates depend strongly on those levels, so they're rougher than the peak. It's the total over all the ions that a collision gives, but leaves out excitation followed by autoionisation. Orbitals of like energies are listed together. Atoms beyond Ne have that basis uncontracted, and SBKJC core potentials, after Huo and Kim (Chem. Phys. Lett. 319, 576). Ionisation from those cores is left out.", "on_G₀W₀'s_levels": "The same sum, on ωB97X-D3(BJ)'s orbitals in that basis, with their binding energies from PySCF's G₀W₀ (density-fitted, by analytic continuation), and with no level moved. Each estimates a band of the photoelectron spectrum, without spin–orbit coupling, though beyond about 20 eV a real band often breaks up into satellites. Levels that DFT puts deeper than 40 eV only keep DFT's energies, and are marked so. A level's make-up is Löwdin's, in the free atoms' orbitals. Each spin has levels of its own, which only roughly stand for the ion's multiplets.", "dipole_and_polarisability": "ωB97M-V without its VV10 term, in PySCF, with all electrons in x2c-TZVPPall and diffuse functions. The polarisability is the electronic part alone, from the dipole in small static fields."}, "checks_against_measurements": ["On 1 measured peak cross section of a transition metal's compound, BEB on Hartree–Fock's levels is off by 0.30 Å² (2.0%), but that is too few to judge. BEB on G₀W₀'s levels is off by 9.7%.", "The rates, and the cross sections away from the peak, aren't checked.", "On 23 measured first photoelectron bands of transition metals' compounds (mostly closed shells), G₀W₀ is off by a mean of 0.25 eV (2.6%) and at most 0.7 eV, which passes the limit of 5% that was set beforehand. Their deeper levels aren't checked.", "On 16 measured polarisabilities (of hydrides, halides, three metallocenes and OsO4), ωB97M-V is off by a mean of 0.31 Å³ (3.6%), which passes the limit of 6% that was set beforehand, as do its trends. It had no case like this one, so this counts as unchecked."], "vertical_ionisation_energy_eV": {"ωB97M-V": 5.23, "PBE0-D3(BJ)": 5.51, "r²SCAN-D4": 5.83, "B2GP-PLYP-D3(BJ)": 5.3, "CCSD(T)": 5.41}, "Hartree–Fock_orbitals_[binding_eV,kinetic_eV,electrons]": [[4.9, 9.1, 1, "moved to the ionisation energy"], [8.8, 114.4, 2], [9.1, 129.3, 3], [10.6, 28.7, 2], [11.1, 48.5, 2], [14.2, 37.5, 4], [14.9, 24.2, 2], [16.8, 32.1, 4], [17.6, 39.7, 2], [18.2, 34.2, 2], [20.0, 25.3, 2], [23.2, 39.0, 4], [28.5, 42.2, 4], [32.2, 38.9, 2], [49.3, 81.5, 3], [61.6, 82.6, 3], [85.2, 44.7, 1], [95.3, 45.1, 1], [306.6, 435.9, 12]], "BEB_cross_section_Å²": {"8 eV": 1.67, "10 eV": 2.66, "12 eV": 3.8, "15 eV": 5.44, "20 eV": 8.31, "30 eV": 12.6, "50 eV": 16.1, "70 eV": 16.8, "100 eV": 16.3, "200 eV": 13.1, "500 eV": 7.88, "1000 eV": 4.84}, "its_peak": {"eV": 72, "Å²": 16.8}, "BEB_rate_coefficient_for_Maxwellian_electrons_m³_per_s": {"kT = 2 eV": {"value": 3.7e-15, "with_the_methods'_highest_and_lowest_ionisation_energies": [2.4e-15, 3.7e-15]}, "kT = 3 eV": {"value": 1.3e-14, "with_the_methods'_highest_and_lowest_ionisation_energies": [9.7e-15, 1.3e-14]}, "kT = 5 eV": {"value": 4.4e-14, "with_the_methods'_highest_and_lowest_ionisation_energies": [3.7e-14, 4.4e-14]}, "kT = 10 eV": {"value": 1.5e-13, "with_the_methods'_highest_and_lowest_ionisation_energies": [1.4e-13, 1.5e-13]}}, "on_G₀W₀'s_levels": {"G₀W₀_levels_[binding_eV,kinetic_eV,electrons,make-up]": [[5.4, 13.8, 1, "93% Cr 4s"], [6.5, 129.4, 4, "94% Cr 3d"], [6.6, 128.6, 1, "96% Cr 3d"], [10.1, 29.6, 2, "97% C 2p"], [10.4, 33.3, 2, "91% C 2p"], [13.0, 38.2, 4, "69% C 2p, 29% H 1s"], [13.6, 24.9, 2, "94% C 2p"], [15.3, 32.9, 4, "72% C 2p, 25% H 1s"], [15.7, 40.0, 2, "95% C 2p"], [16.5, 35.3, 2, "42% H 1s, 35% C 2p"], [18.2, 25.6, 2, "62% C 2p, 27% H 1s"], [20.4, 39.8, 4, "50% C 2p, 31% C 2s"], [24.3, 43.0, 4, "60% C 2s, 27% C 2p"], [27.2, 39.4, 2, "71% C 2s"], [45.9, 81.6, 3, "100% Cr 3p", "DFT's"], [51.6, 82.8, 3, "100% Cr 3p", "DFT's"], [76.1, 44.7, 1, "100% Cr 3s", "DFT's"], [81.3, 45.2, 1, "100% Cr 3s", "DFT's"], [280.6, 435.4, 12, "99% C 1s", "DFT's"]], "BEB_cross_section_Å²": {"8 eV": 1.64, "10 eV": 2.93, "12 eV": 4.38, "15 eV": 6.56, "20 eV": 10.3, "30 eV": 15.6, "50 eV": 19.6, "70 eV": 20.3, "100 eV": 19.6, "200 eV": 15.6, "500 eV": 9.35, "1000 eV": 5.72}, "its_peak": {"eV": 70, "Å²": 20.3}, "BEB_rate_coefficient_for_Maxwellian_electrons_m³_per_s": {"kT = 2 eV": 3.7e-15, "kT = 3 eV": 1.4e-14, "kT = 5 eV": 5.2e-14, "kT = 10 eV": 1.8e-13}, "agreement": "Its first level, at 5.43 eV, is 4% above ωB97M-V's vertical ionisation energy. Its peak is 21% above that on Hartree–Fock's levels, and its rate at kT = 3 eV is 10% above theirs."}, "in_ωB97M-V": {"dipole_moment_D": 4.25, "mean_polarisability_Å³": 21.4}, "atoms_in_ωB97X-D3(BJ)_Å": "Cr 0.000 0.000 0.000; C 0.632 -0.772 2.653; C 0.749 0.624 2.657; C 1.721 1.248 1.863; C 2.578 0.475 1.067; C 2.461 -0.921 1.064; C 1.489 -1.545 1.857; H -0.133 -1.258 3.264; H 0.076 1.228 3.271; H 1.805 2.338 1.858; H 3.331 0.962 0.443; H 3.123 -1.523 0.436; H 1.393 -2.634 1.849", "run_times": ["ωB97X-D3(BJ) relaxations of a neutral species, with its vibrations, and its single points in four functionals and with spin–orbit coupling, and its ions at that structure, its Hartree–Fock orbitals and its dipole in small fields, in PySCF (13 atoms): 866 s on 8 vCPUs (Intel Xeon).", "ωB97X-D3(BJ) single points of a neutral and its cation, with the neutral's Hartree–Fock orbitals and G0W0 levels, in PySCF (13 atoms): 255 s on 4 vCPUs (AMD EPYC)."]}